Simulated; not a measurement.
{"material": "amorphous SiO₂/largely crystalline HfO₂ with an oxide layer of 50% Cs and 50% Sc", "family": "dipole layers between amorphous silica and largely crystalline hafnia", "design": {"dopant": "Cs", "codopant": "Sc", "share": 50}, "added_cations_1e14_per_cm2": {"Cs": 3.63, "Sc": 3.63}, "method": "Learned potentials made this structure. NEP89 quenched the two films, and PET-MAD relaxed them, and then, with every mass set to 25 u, melted the middle of the stack at 5000 K, held it at 3200 K for 4.5 ps, cooled it to 1400 K in 9 ps and then to 100 K, and relaxed it. r²SCAN at 500 eV (PAW, Γ point, dipole correction) then relaxed it for up to 12 steps, towards 0.12 eV/Å. Atoms tagged 0 stayed where the potentials put them, and those tagged 2 moved as one body. The undoped stacks' and crystalline oxides' values were calculated beforehand in the DFT code, with the same PAW files. A threshold shift is the vacuum step of a blank, which is the same stack with a layer of HfO₂, less this stack's.", "check_against_measurements": "This method missed its check: for six elements, differences between mean shifts were 0.32 V off, where 0.25 was allowed and predicting no change gives 0.44. That supports a large change's direction, and not its size. The other quantities are unchecked. No measured shift was compared for Cs. Measured with Sc alone, in other stacks: −0.05 V for a whole film of its oxide, with fixed charge taken out (Adachi et al., ECS Transactions 11(4), 157, 2007).", "limits": "There is no silicon channel, gate metal or fixed charge, and the layer was put at the interface by hand. The potentials have no explicit long-range electrostatics. PET-MAD's energies favour large dipoles more than r²SCAN's do, so it probably exaggerates differences between layers. The slab's free faces can set its gap. The melt's height is fixed by an assumed volume for each oxide, which the added thickness mostly repeats.", "note": "This is one small glass. Its step scatters from glass to glass by 0.6 to 1.2 V, depending on the layer, so only the mean of many is a prediction. A state's shares are as the DFT code divides it among the atoms, and another division would give other shares.", "zero_of_the_shifts": "The blank only adds HfO₂ to HfO₂, which should shift nothing, yet its vacuum step lies 0.26 ± 0.05 V from that of the stack with no layer, for an unknown cause. So the zero of these shifts is unsure by about that much, and those from the blank were mostly more negative than the measured ones.", "threshold_shift_of_all_cells_V": {"mean": -1.004, "standard_error": 0.094, "cells": 127, "mean_from_the_stack_with_no_layer": -0.738}, "r2SCAN": {"vacuum_step_hafnia_less_silica_eV": -1.984, "slab_gap_eV": 2.83, "highest_filled_state_shares": {"Si": 0.03, "O": 0.94, "Hf": 0.0, "Sc": 0.03, "Cs": 0.01}, "lowest_empty_state_shares": {"Si": 0.0, "O": 0.39, "Hf": 0.21, "Sc": 0.39, "Cs": 0.01}, "threshold_shift_V": 0.456, "largest_force_left_eV_per_angstrom": 0.088, "dopants": {"Cs": {"effective_coordination_number": 7.02, "oxygen_bond_angstrom": 3.183, "share_of_its_oxygens_on_Si": 0.76, "share_of_its_oxygens_on_Hf": 0.28}, "Sc": {"effective_coordination_number": 4.41, "oxygen_bond_angstrom": 2.041, "share_of_its_oxygens_on_Si": 0.33, "share_of_its_oxygens_on_Hf": 0.6}}, "Si_O_Si_bridges": 44, "oxygens_on_one_Si": 9, "O_O_bonds": 0}, "structure_from_the_learned_potentials": {"cell_angstrom": [10.5, 10.5, 30.0], "elements": "Si O O O O O O O O O Si O Si O O Si Si Si O O O O Si O O O O O Si O O Si O O O Si Si O O O O O O O O Si O Si O O Si Si Si O Si Si Si Si O O Si O O Si O O O Si O O Si O O O Hf Hf Hf O O Hf Hf O O O O Hf O O O Hf O O Hf O O O Hf O O Hf Hf Hf O Hf O O O O Hf O Hf O O O Hf Hf O O O O Hf O Hf O Hf O O O O Hf O O O O O O O Hf O O O O Hf Hf Sc O O O Sc O Cs Sc Cs Sc O Cs O Cs O O", "tags": "1011111110001011000010010010010011111100010010001011111110001100110001112112111111112222111212121212212112212222211121222121221212221121112112221111111111111111", "positions_angstrom": [[7.552, 4.447, 13.398], [1.604, 3.578, 8.87], [8.905, 1.643, 9.954], [10.003, 3.525, 10.841], [7.514, 5.76, 12.466], [8.232, 9.608, 9.927], [7.729, 1.2, 12.104], [5.335, 4.688, 10.789], [5.237, 9.908, 11.118], [5.848, 6.997, 9.232], [1.526, 3.075, 7.337], [8.261, 9.441, 5.605], [8.99, 2.207, 11.557], [1.726, 1.472, 7.271], [9.793, 6.969, 12.282], [0.548, 7.89, 11.934], [8.939, 3.014, 6.252], [4.393, 4.19, 7.279], [9.164, 0.213, 7.728], [5.529, 4.785, 6.22], [3.565, 1.196, 10.168], [5.599, 0.946, 6.434], [9.341, 0.075, 6.111], [0.494, 9.356, 12.668], [7.541, 5.536, 7.79], [2.897, 3.779, 6.673], [5.626, 5.394, 17.054], [0.413, 10.182, 5.849], [8.28, 0.438, 9.049], [1.89, 7.153, 12.556], [4.138, 5.215, 8.511], [7.196, 8.347, 6.238], [1.435, 5.319, 10.81], [7.519, 8.267, 12.394], [0.829, 0.166, 10.389], [0.796, 0.332, 12.004], [1.439, 9.332, 9.681], [5.926, 4.083, 13.351], [1.435, 9.415, 8.089], [3.192, 10.084, 6.201], [8.231, 4.339, 5.548], [10.256, 1.45, 12.422], [5.116, 2.912, 7.974], [6.744, 0.899, 8.764], [8.237, 6.767, 10.116], [7.1, 5.345, 6.23], [7.702, 2.66, 7.275], [7.386, 6.855, 8.734], [2.934, 9.165, 10.233], [7.171, 6.848, 5.55], [0.987, 3.8, 10.374], [4.809, 5.894, 9.787], [3.064, 1.823, 11.543], [8.527, 3.378, 12.753], [4.169, 10.185, 9.996], [8.239, 6.998, 11.745], [4.374, 4.246, 16.946], [1.708, 10.411, 6.833], [7.702, 8.119, 7.767], [9.097, 1.572, 5.46], [4.791, 4.104, 12.211], [3.498, 5.045, 12.617], [4.488, 10.1, 8.43], [6.295, 1.896, 7.572], [0.644, 8.075, 10.327], [2.326, 0.727, 12.532], [5.653, 8.899, 6.255], [4.717, 10.113, 6.821], [10.487, 3.394, 6.762], [1.968, 2.944, 11.338], [2.616, 6.023, 11.63], [3.703, 6.684, 10.649], [4.753, 5.94, 24.54], [1.63, 6.436, 18.426], [5.295, 5.974, 19.18], [6.192, 9.443, 23.013], [10.407, 2.475, 19.377], [3.637, 2.56, 20.4], [1.392, 9.472, 20.807], [7.868, 0.731, 20.501], [2.353, 7.553, 19.851], [7.995, 2.33, 16.488], [6.423, 2.369, 20.884], [6.48, 5.937, 20.872], [2.311, 5.942, 24.489], [0.941, 2.442, 23.008], [10.004, 9.441, 24.54], [5.077, 0.692, 22.722], [3.918, 4.372, 18.599], [5.193, 2.382, 19.13], [6.472, 9.43, 20.731], [10.326, 7.692, 22.725], [5.626, 9.385, 18.866], [5.078, 7.69, 22.726], [6.924, 7.505, 18.871], [10.327, 4.192, 22.724], [0.023, 9.648, 18.979], [2.311, 2.442, 24.481], [9.625, 7.735, 19.008], [8.857, 4.19, 24.117], [6.194, 2.441, 23.018], [7.827, 4.14, 20.47], [10.004, 5.941, 24.54], [8.107, 7.654, 20.535], [1.728, 8.909, 18.419], [5.077, 4.19, 22.726], [2.353, 0.689, 22.526], [1.14, 5.94, 20.83], [0.942, 5.942, 23.014], [2.311, 9.445, 24.486], [3.605, 4.189, 24.114], [7.562, 2.444, 24.496], [7.605, 4.187, 22.533], [6.64, 0.848, 18.809], [2.505, 4.352, 20.309], [10.321, 5.71, 18.825], [7.605, 0.697, 22.533], [1.216, 0.966, 18.854], [7.604, 7.691, 22.532], [4.752, 9.44, 24.537], [3.605, 0.69, 24.112], [8.993, 2.445, 20.848], [6.191, 5.94, 23.016], [3.722, 5.975, 20.478], [3.606, 7.69, 24.115], [7.562, 9.445, 24.486], [4.167, 0.3, 19.277], [2.355, 4.193, 22.527], [4.3, 7.867, 18.948], [8.856, 7.691, 24.116], [10.005, 2.44, 24.537], [10.326, 0.691, 22.722], [6.473, 4.095, 19.003], [5.025, 2.722, 17.112], [4.752, 2.439, 24.54], [1.21, 2.446, 20.934], [9.041, 9.527, 20.596], [2.506, 0.776, 20.386], [7.562, 5.942, 24.488], [9.197, 0.884, 18.842], [9.023, 5.99, 17.178], [2.354, 7.691, 22.531], [0.942, 9.442, 23.012], [8.857, 0.691, 24.116], [7.155, 9.967, 11.476], [4.322, 2.55, 12.258], [3.36, 4.506, 15.801], [9.062, 3.916, 18.717], [8.009, 0.574, 17.226], [6.715, 9.369, 17.102], [5.262, 6.966, 14.46], [8.332, 7.869, 17.355], [1.668, 9.529, 15.574], [7.685, 4.257, 16.89], [9.479, 9.52, 17.098], [5.835, 1.316, 14.449], [1.1, 4.0, 18.854], [0.706, 4.25, 14.426], [9.004, 5.818, 20.489], [7.835, 4.763, 14.948]]}, "structure_after_r2SCAN": {"cell_angstrom": [10.5, 10.5, 30.0], "elements": "Si O O O O O O O O O Si O Si O O Si Si Si O O O O Si O O O O O Si O O Si O O O Si Si O O O O O O O O Si O Si O O Si Si Si O Si Si Si Si O O Si O O Si O O O Si O O Si O O O Hf Hf Hf O O Hf Hf O O O O Hf O O O Hf O O Hf O O O Hf O O Hf Hf Hf O Hf O O O O Hf O Hf O O O Hf Hf O O O O Hf O Hf O Hf O O O O Hf O O O O O O O Hf O O O O Hf Hf Sc O O O Sc O Cs Sc Cs Sc O Cs O Cs O O", "tags": "1011111110001011000010010010010011111100010010001011111110001100110001112112111111112222111212121212212112212222211121222121221212221121112112221111111111111111", "positions_angstrom": [[7.581, 4.493, 13.3], [1.604, 3.578, 8.87], [8.898, 1.65, 9.955], [10.042, 3.501, 10.876], [7.519, 5.714, 12.259], [8.25, 9.611, 9.929], [7.756, 1.162, 12.12], [5.322, 4.665, 10.776], [5.244, 9.844, 11.128], [5.848, 6.997, 9.232], [1.526, 3.075, 7.337], [8.261, 9.441, 5.605], [9.006, 2.177, 11.554], [1.726, 1.472, 7.271], [9.833, 6.926, 12.266], [0.569, 7.877, 11.914], [8.939, 3.014, 6.252], [4.393, 4.19, 7.279], [9.164, 0.213, 7.728], [5.529, 4.785, 6.22], [3.624, 1.188, 10.186], [5.599, 0.946, 6.434], [9.341, 0.075, 6.111], [0.494, 9.328, 12.666], [7.541, 5.536, 7.79], [2.897, 3.779, 6.673], [5.913, 5.895, 16.884], [0.413, 10.182, 5.849], [8.28, 0.438, 9.049], [1.915, 7.151, 12.535], [4.138, 5.215, 8.511], [7.196, 8.347, 6.238], [1.454, 5.308, 10.806], [7.596, 8.242, 12.369], [0.829, 0.159, 10.398], [0.814, 0.304, 12.02], [1.443, 9.333, 9.678], [5.958, 4.122, 13.333], [1.435, 9.415, 8.089], [3.192, 10.084, 6.201], [8.231, 4.339, 5.548], [10.271, 1.426, 12.436], [5.116, 2.912, 7.974], [6.744, 0.899, 8.764], [8.309, 6.8, 10.058], [7.1, 5.345, 6.23], [7.702, 2.66, 7.275], [7.386, 6.855, 8.734], [2.932, 9.167, 10.245], [7.171, 6.848, 5.55], [1.01, 3.789, 10.372], [4.814, 5.885, 9.782], [3.094, 1.807, 11.549], [8.52, 3.344, 12.748], [4.185, 10.162, 10.0], [8.302, 6.983, 11.678], [4.74, 4.689, 16.737], [1.708, 10.411, 6.833], [7.702, 8.119, 7.767], [9.097, 1.572, 5.46], [4.797, 4.102, 12.213], [3.504, 5.04, 12.615], [4.488, 10.1, 8.43], [6.295, 1.896, 7.572], [0.648, 8.067, 10.311], [2.341, 0.721, 12.525], [5.653, 8.899, 6.255], [4.717, 10.113, 6.821], [10.487, 3.394, 6.762], [2.013, 2.942, 11.325], [2.636, 6.014, 11.618], [3.722, 6.689, 10.65], [5.207, 6.28, 24.277], [2.069, 6.738, 18.22], [5.703, 6.36, 18.956], [6.646, 9.783, 22.75], [10.831, 2.793, 19.125], [4.068, 2.9, 20.147], [1.863, 9.794, 20.555], [8.301, 1.065, 20.217], [2.775, 7.907, 19.654], [8.511, 2.657, 16.259], [6.847, 2.726, 20.6], [6.928, 6.278, 20.622], [2.765, 6.282, 24.226], [1.395, 2.782, 22.745], [10.458, 9.782, 24.277], [5.531, 1.033, 22.459], [4.333, 4.688, 18.4], [5.612, 2.744, 18.861], [6.91, 9.797, 20.471], [10.78, 8.032, 22.462], [6.048, 9.748, 18.602], [5.532, 8.031, 22.464], [7.344, 7.87, 18.63], [10.781, 4.533, 22.461], [0.455, 9.97, 18.644], [2.765, 2.783, 24.218], [10.051, 8.05, 18.742], [9.311, 4.531, 23.854], [6.648, 2.782, 22.755], [8.258, 4.479, 20.207], [10.458, 6.282, 24.277], [8.554, 8.002, 20.267], [2.162, 9.205, 18.166], [5.531, 4.531, 22.463], [2.807, 1.03, 22.263], [1.567, 6.281, 20.589], [1.396, 6.283, 22.751], [2.765, 9.786, 24.224], [4.059, 4.53, 23.851], [8.016, 2.785, 24.233], [8.059, 4.528, 22.27], [7.072, 1.205, 18.518], [2.927, 4.69, 20.048], [10.727, 6.03, 18.581], [8.059, 1.037, 22.27], [1.638, 1.285, 18.61], [8.058, 8.032, 22.269], [5.206, 9.781, 24.274], [4.059, 1.03, 23.848], [9.424, 2.772, 20.596], [6.645, 6.281, 22.753], [4.145, 6.312, 20.258], [4.06, 8.03, 23.852], [8.016, 9.785, 24.224], [4.609, 0.69, 18.997], [2.809, 4.534, 22.264], [4.714, 8.25, 18.785], [9.31, 8.031, 23.853], [10.459, 2.781, 24.274], [10.78, 1.031, 22.459], [6.909, 4.472, 18.73], [5.533, 3.22, 16.826], [5.206, 2.779, 24.277], [1.642, 2.774, 20.673], [9.484, 9.872, 20.306], [2.941, 1.115, 20.112], [8.016, 6.283, 24.226], [9.619, 1.217, 18.559], [9.454, 6.311, 16.91], [2.808, 8.032, 22.268], [1.396, 9.782, 22.749], [9.311, 1.032, 23.853], [7.165, 9.945, 11.468], [4.333, 2.546, 12.298], [3.634, 4.983, 15.684], [9.48, 4.246, 18.477], [8.457, 0.879, 16.928], [7.109, 9.706, 16.843], [5.448, 7.168, 14.119], [8.715, 8.175, 17.077], [1.988, 7.759, 15.572], [8.028, 4.507, 16.707], [9.881, 9.798, 16.84], [5.91, 1.362, 14.446], [1.509, 4.324, 18.615], [0.718, 3.833, 14.168], [9.439, 6.154, 20.243], [7.938, 4.987, 14.783]]}, "run_times": ["melt and quench of 2 cells with the learned potential PET-MAD, 64 runs (160 atoms): 2,066 to 4,854 s each on 4 vCPUs (AMD EPYC, Intel Xeon).", "r²SCAN relaxation, 127 runs (160 atoms): 124 to 1,353 s each on 16 vCPUs (AMD EPYC, Intel Xeon).", "HSE06 single point, 4 runs (160 atoms): 469 to 1,361 s each on 16 vCPUs (AMD EPYC, Intel Xeon)."]}